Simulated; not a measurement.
{"molecule": "W(NtBu)2(NMe2)2", "what": "The cross section and rate for the ionisation of bis(tert-butylimido)bis(dimethylamido)tungsten (BTBMW) by electrons, with its polarisability, in the gas", "formula": "C12H30N4W", "ligands": {"NtBu": "tert-butylimido", "NMe2": "dimethylamido"}, "about": "Each species is calculated as one molecule in vacuum, in its lowest form found. Molecules are chosen to fill series, and some have never been made.", "series": ["The ions of W(NtBu)ₙ(NMe2)2, in the gas", "The ions of W(NtBu)2(NMe2)ₙ, in the gas"], "method": {"structure": "The lowest form found of the neutral, a singlet, from starts that the learned potential OrbMol-v2 proposed. It was relaxed in ωB97X-D3(BJ), in PySCF.", "cross_section": "The binary-encounter-Bethe (BEB) model of Kim and Rudd (Phys. Rev. A 50, 3954), a formula with no fitted constant, on the binding and kinetic energies of Hartree–Fock orbitals from PySCF 2.15.1. Those are in def2-TZVP. The level with the largest share (97%) of the orbital that ωB97X-D3(BJ)'s ion lacks is moved to ωB97M-V's vertical ionisation energy, as is any that lies above that, and the others keep Hartree–Fock's energies, which are often too deep. The rates depend strongly on those levels, so they're rougher than the peak. It's the total over all the ions that a collision gives, but leaves out excitation followed by autoionisation. Orbitals of like energies are listed together. Atoms beyond Ne have that basis uncontracted, and SBKJC core potentials, after Huo and Kim (Chem. Phys. Lett. 319, 576). Ionisation from those cores is left out.", "on_G₀W₀'s_levels": "The same sum, on ωB97X-D3(BJ)'s orbitals in that basis, with their binding energies from PySCF's G₀W₀ (density-fitted, by analytic continuation), and with no level moved. Each estimates a band of the photoelectron spectrum, without spin–orbit coupling, though beyond about 20 eV a real band often breaks up into satellites. Levels that DFT puts deeper than 40 eV only keep DFT's energies, and are marked so. A level's make-up is Löwdin's, in the free atoms' orbitals.", "dipole_and_polarisability": "ωB97M-V without its VV10 term, in PySCF, with all electrons in x2c-TZVPPall and diffuse functions. The polarisability is the electronic part alone, from the dipole in small static fields."}, "checks_against_measurements": ["On 1 measured peak cross section of a transition metal's compound, BEB on Hartree–Fock's levels is off by 0.30 Å² (2.0%), but that is too few to judge. BEB on G₀W₀'s levels is off by 9.7%.", "The rates, and the cross sections away from the peak, aren't checked.", "On 23 measured first photoelectron bands of transition metals' compounds (mostly closed shells), G₀W₀ is off by a mean of 0.25 eV (2.6%) and at most 0.7 eV, which passes the limit of 5% that was set beforehand. Their deeper levels aren't checked.", "On 16 measured polarisabilities (of hydrides, halides, three metallocenes and OsO4), ωB97M-V is off by a mean of 0.31 Å³ (3.6%), which passes the limit of 6% that was set beforehand, as do its trends. It had no case like this one, so this counts as unchecked."], "doubts": ["Some of these results are doubtful; see the notes after them."], "vertical_ionisation_energy_eV": {"ωB97M-V": 7.24, "PBE0-D3(BJ)": 6.89, "r²SCAN-D4": 6.68, "B2GP-PLYP-D3(BJ)": 7.13}, "Hartree–Fock_orbitals_[binding_eV,kinetic_eV,electrons]": [[8.5, 44.7, 2, "moved to the ionisation energy"], [9.6, 42.1, 4], [9.8, 40.1, 2], [10.7, 41.5, 2], [11.3, 38.5, 2], [12.8, 34.9, 4], [13.0, 33.9, 4], [13.3, 37.2, 4], [13.6, 39.0, 2], [13.8, 29.4, 4], [13.9, 32.9, 4], [13.9, 36.0, 2], [14.6, 27.1, 12], [16.2, 29.0, 10], [16.7, 31.5, 4], [16.8, 26.5, 4], [17.1, 30.5, 6], [19.7, 42.4, 2], [20.1, 40.4, 2], [22.5, 39.9, 4], [25.2, 34.7, 8], [25.7, 36.9, 4], [26.5, 47.2, 4], [31.2, 42.9, 4], [32.1, 47.3, 4], [55.0, 49.6, 6], [95.3, 36.7, 2], [305.6, 435.9, 24], [422.7, 601.9, 8]], "BEB_cross_section_Å²": {"8 eV": 0.17, "10 eV": 0.74, "12 eV": 2.07, "15 eV": 5.48, "20 eV": 15.0, "30 eV": 29.4, "50 eV": 41.8, "70 eV": 44.7, "100 eV": 43.8, "200 eV": 35.0, "500 eV": 20.6, "1000 eV": 12.5}, "its_peak": {"eV": 76, "Å²": 44.8}, "BEB_rate_coefficient_for_Maxwellian_electrons_m³_per_s": {"kT = 2 eV": {"value": 1.3e-15, "with_the_methods'_highest_and_lowest_ionisation_energies": [1.3e-15, 1.6e-15]}, "kT = 3 eV": {"value": 8.9e-15, "with_the_methods'_highest_and_lowest_ionisation_energies": [8.9e-15, 9.9e-15]}, "kT = 5 eV": {"value": 5.6e-14, "with_the_methods'_highest_and_lowest_ionisation_energies": [5.6e-14, 5.8e-14]}, "kT = 10 eV": {"value": 3e-13, "with_the_methods'_highest_and_lowest_ionisation_energies": [3e-13, 3e-13]}}, "on_G₀W₀'s_levels": {"G₀W₀_levels_[binding_eV,kinetic_eV,electrons,make-up]": [[7.4, 46.5, 2, "80% N 2p"], [8.4, 43.5, 4, "69% N 2p"], [8.7, 41.9, 2, "68% N 2p"], [9.5, 43.0, 2, "41% N 2p, 32% W 5d"], [9.9, 39.7, 2, "37% N 2p, 32% W 5d"], [11.8, 36.4, 6, "55% C 2p, 24% H 1s"], [12.0, 34.8, 4, "53% C 2p, 26% H 1s"], [12.0, 38.4, 2, "34% C 2p, 26% N 2p"], [12.2, 40.3, 2, "42% C 2p, 23% H 1s"], [12.8, 35.6, 4, "48% C 2p, 29% H 1s"], [12.9, 29.8, 4, "56% C 2p, 40% H 1s"], [12.9, 32.9, 2, "54% C 2p, 35% H 1s"], [13.6, 27.8, 12, "58% C 2p, 35% H 1s"], [14.8, 34.0, 2, "50% C 2p, 24% N 2p"], [14.9, 29.4, 10, "60% C 2p, 23% H 1s"], [15.2, 27.0, 4, "51% C 2p, 24% H 1s"], [15.3, 32.7, 4, "47% C 2p"], [15.6, 30.2, 4, "46% C 2p, 22% N 2p"], [17.4, 42.3, 4, "26% C 2p, 21% H 1s"], [19.8, 41.0, 4, "31% H 1s, 22% C 2s"], [22.1, 35.5, 8, "47% C 2s, 32% H 1s"], [22.4, 48.0, 4, "32% N 2s, 24% C 2s"], [22.6, 38.1, 4, "48% C 2s, 31% H 1s"], [26.3, 42.9, 4, "47% C 2s, 23% N 2s"], [27.0, 47.9, 4, "44% N 2s, 26% C 2s"], [49.1, 49.6, 6, "96% W 5p", "DFT's"], [84.8, 37.2, 2, "94% W 5s", "DFT's"], [279.6, 435.5, 24, "99% C 1s", "DFT's"], [391.5, 601.4, 8, "100% N 1s", "DFT's"]], "BEB_cross_section_Å²": {"8 eV": 0.12, "10 eV": 1.32, "12 eV": 3.21, "15 eV": 8.59, "20 eV": 20.4, "30 eV": 36.9, "50 eV": 49.9, "70 eV": 52.4, "100 eV": 50.7, "200 eV": 39.9, "500 eV": 23.3, "1000 eV": 14.1}, "its_peak": {"eV": 72, "Å²": 52.4}, "BEB_rate_coefficient_for_Maxwellian_electrons_m³_per_s": {"kT = 2 eV": 2e-15, "kT = 3 eV": 1.3e-14, "kT = 5 eV": 7.7e-14, "kT = 10 eV": 3.8e-13}, "agreement": "Its first level, at 7.41 eV, is 2% above ωB97M-V's vertical ionisation energy. Its peak is 17% above that on Hartree–Fock's levels, and its rate at kT = 3 eV is 47% above theirs."}, "in_ωB97M-V": {"dipole_moment_D": 0.26, "mean_polarisability_Å³": 35.1}, "atoms_in_ωB97X-D3(BJ)_Å": "W 0.000 0.000 0.000; C 1.474 2.557 2.359; C 2.171 1.262 1.919; C 2.577 0.436 3.148; C 3.405 1.588 1.065; N 1.263 0.474 1.123; H 0.562 2.323 2.930; H 1.186 3.151 1.480; H 2.139 3.168 2.992; H 3.054 -0.505 2.835; H 3.285 0.994 3.782; H 1.689 0.189 3.752; H 3.108 2.162 0.173; H 3.894 0.661 0.729; H 4.136 2.181 1.639; C -0.158 3.469 -1.545; C -1.359 2.641 -1.066; C -1.989 3.281 0.179; C -2.403 2.528 -2.188; N -0.910 1.313 -0.729; H 0.599 3.536 -0.748; H 0.309 2.990 -2.419; H -0.466 4.489 -1.825; H -2.833 2.670 0.535; H -1.248 3.345 0.990; H -2.359 4.296 -0.043; H -1.960 2.051 -3.077; H -2.779 3.523 -2.478; H -3.255 1.915 -1.857; C 2.101 -1.729 -1.310; N 0.867 -0.981 -1.468; C 0.375 -1.002 -2.833; H 2.894 -1.331 -1.973; H 2.460 -1.667 -0.274; H 1.959 -2.797 -1.563; H 1.129 -0.589 -3.532; H -0.540 -0.401 -2.922; H 0.145 -2.034 -3.162; C -0.922 -1.889 2.175; N -1.274 -1.119 0.996; C -2.682 -1.228 0.658; H 0.140 -1.758 2.419; H -1.111 -2.969 2.020; H -1.520 -1.569 3.051; H -2.917 -0.607 -0.216; H -3.319 -0.894 1.501; H -2.959 -2.274 0.424", "notes_on_the_results": {"doubts": ["In the reference determinant of B2GP-PLYP-D3(BJ), W(NtBu)2(NMe2)2⁺ at the neutral's structure is a mixture of spins (⟨S²⟩ is 0.95, against 0.75 for a pure doublet), which makes B2GP-PLYP-D3(BJ) less sure."]}, "run_times": ["ωB97X-D3(BJ) relaxations of a neutral species, with its vibrations, and its single points in four functionals and with spin–orbit coupling, and its ions at that structure, its Hartree–Fock orbitals and its dipole in small fields, in PySCF (47 atoms): 6,253 s on 32 vCPUs (AMD EPYC).", "ωB97X-D3(BJ) single points of a neutral and its cation, with the neutral's Hartree–Fock orbitals and G0W0 levels, in PySCF (47 atoms): 1,623 s on 60 vCPUs (Intel Xeon)."]}